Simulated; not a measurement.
{"material": "amorphous SiO₂/largely crystalline HfO₂ with an oxide layer of 75% Yb and 25% Mg", "family": "dipole layers between amorphous silica and largely crystalline hafnia", "design": {"dopant": "Mg", "codopant": "Yb", "share": 75}, "added_cations_1e14_per_cm2": {"Mg": 1.81, "Yb": 5.44}, "method": "Learned potentials made this structure. NEP89 quenched the two films, and PET-MAD relaxed them, and then, with every mass set to 25 u, melted the middle of the stack at 5000 K, held it at 3200 K for 4.5 ps, cooled it to 1400 K in 9 ps and then to 100 K, and relaxed it. r²SCAN in VASP at 420 eV (PAW, Γ point, dipole correction) then relaxed it for up to 12 steps, towards 0.12 eV/Å. Atoms tagged 0 stayed where the potentials put them, and those tagged 2 moved as one body. A threshold shift is the vacuum step of a blank, which is the same stack with a layer of HfO₂, less this stack's. The learned potential is poor for open 4f shells, so it melted Lu in place of Yb, and only the DFT relaxation tells the two apart. There Yb is trivalent, with its 4f electrons held in the core, so their levels are left out of the gap. Our DFT code has no PAW file of Eu, Gd or Yb with 4f in the core, so VASP calculated these cells. The undoped ones are our DFT code's.", "check_against_measurements": "This method missed its check: for six elements, differences between mean shifts were 0.32 V off, where 0.25 was allowed and predicting no change gives 0.44. That supports a large change's direction, and not its size. The other quantities are unchecked. No measured shift was compared for Yb.", "limits": "There is no silicon channel, gate metal or fixed charge, and the layer was put at the interface by hand. The potentials have no explicit long-range electrostatics. PET-MAD's energies favour large dipoles more than r²SCAN's do, so it probably exaggerates differences between layers. The slab's free faces can set its gap. The melt's height is fixed by an assumed volume for each oxide, which the added thickness mostly repeats.", "note": "This is one small glass. Its step scatters from glass to glass by 0.6 to 1.2 V, depending on the layer, so only the mean of many is a prediction. A state's shares are of its weight inside VASP's PAW spheres, and another division would give other shares.", "zero_of_the_shifts": "The blank only adds HfO₂ to HfO₂, which should shift nothing, yet its vacuum step lies 0.26 ± 0.05 V from that of the stack with no layer, for an unknown cause. So the zero of these shifts is unsure by about that much, and those from the blank were mostly more negative than the measured ones.", "threshold_shift_of_all_cells_V": {"mean": -0.277, "standard_error": 0.067, "cells": 126, "mean_from_the_stack_with_no_layer": -0.003}, "r2SCAN": {"vacuum_step_hafnia_less_silica_eV": -1.561, "slab_gap_eV": 4.085, "highest_filled_state_shares": {"O": 0.9, "Si": 0.0, "Hf": 0.05, "Mg": 0.0, "Yb": 0.05}, "lowest_empty_state_shares": {"O": 0.14, "Si": 0.0, "Hf": 0.85, "Mg": 0.0, "Yb": 0.0}, "threshold_shift_V": -0.141, "largest_force_left_eV_per_angstrom": 0.39, "dopants": {"Mg": {"effective_coordination_number": 3.8, "oxygen_bond_angstrom": 1.988, "share_of_its_oxygens_on_Si": 0.75, "share_of_its_oxygens_on_Hf": 0.38}, "Yb": {"effective_coordination_number": 5.05, "oxygen_bond_angstrom": 2.191, "share_of_its_oxygens_on_Si": 0.46, "share_of_its_oxygens_on_Hf": 0.69}}, "Si_O_Si_bridges": 40, "oxygens_on_one_Si": 16, "O_O_bonds": 0}, "structure_from_the_learned_potentials": {"cell_angstrom": [10.5, 10.5, 29.0], "elements": "O O O O O Si Si Si Si O Si Si O O O O O O O O Si Si O O Si Si O O O O Si O O Si Si O O Si O O Si Si Si Si O Si O O O O O O Si Si O O O Si O O O O O Si O O O O O Si O O Hf O Hf Hf Hf Hf O O O O O O O O O O O Hf O O O O O O O O O O O O O O Hf Hf Hf O O O O O Hf Hf Hf O O O O O Hf Hf Hf Hf Hf Hf O Hf O Hf Hf O O O O O Hf Hf O O Hf O O O Mg O Mg O O Yb O O O O Yb O O Yb O Yb O Yb Yb", "tags": "0110100111100100111001010110001111000011111110111000011100000000001110012211112111212112212221211212122112122121212112121221222211221111212221121111111111111111111", "positions_angstrom": [[1.5, 6.109, 8.73], [0.09, 1.638, 11.91], [9.665, 9.671, 11.97], [9.453, 1.032, 5.403], [0.048, 7.232, 12.556], [4.208, 8.184, 6.408], [9.647, 2.476, 6.198], [10.284, 4.416, 10.518], [0.294, 8.555, 11.66], [3.814, 9.572, 11.035], [7.472, 3.978, 9.653], [3.072, 6.487, 8.596], [7.533, 4.379, 8.099], [0.481, 2.716, 14.338], [8.498, 3.562, 5.784], [2.8, 2.696, 7.722], [2.28, 1.537, 10.04], [1.197, 3.843, 10.05], [3.732, 8.576, 13.693], [9.347, 2.106, 7.761], [7.524, 4.675, 6.513], [0.629, 2.872, 12.788], [7.769, 8.031, 7.841], [3.888, 3.601, 10.481], [6.704, 9.218, 7.871], [0.203, 6.962, 9.088], [0.592, 8.063, 15.588], [3.265, 4.152, 5.638], [8.193, 6.123, 6.128], [9.105, 8.671, 5.601], [2.452, 3.017, 10.707], [6.005, 2.884, 12.358], [9.277, 0.553, 9.871], [6.646, 1.836, 11.34], [9.963, 10.041, 5.914], [0.976, 9.902, 5.395], [5.645, 8.907, 6.686], [2.952, 1.328, 8.586], [5.832, 0.483, 11.144], [2.201, 3.029, 12.356], [10.055, 6.85, 15.974], [3.242, 9.718, 12.573], [9.378, 0.682, 11.46], [6.66, 1.273, 15.904], [9.895, 5.918, 10.055], [2.338, 2.895, 6.165], [8.041, 1.34, 12.044], [3.687, 6.486, 10.116], [6.751, 5.101, 10.53], [3.351, 7.867, 7.761], [0.69, 3.065, 6.033], [9.98, 10.101, 7.536], [4.397, 5.188, 6.276], [4.941, 10.225, 10.046], [5.854, 9.13, 9.272], [10.421, 4.292, 12.182], [5.934, 4.643, 6.073], [2.359, 10.478, 6.01], [3.961, 5.355, 7.844], [3.424, 9.337, 5.588], [2.252, 0.192, 7.642], [2.692, 1.472, 5.415], [4.458, 0.77, 8.85], [8.807, 7.499, 6.734], [10.143, 7.243, 7.598], [4.354, 6.725, 5.661], [0.413, 8.26, 10.058], [8.989, 3.584, 10.142], [6.786, 2.514, 9.872], [9.003, 0.622, 8.318], [7.481, 0.161, 7.888], [1.687, 9.072, 12.378], [3.849, 5.09, 23.176], [4.999, 3.339, 23.601], [7.178, 10.097, 18.252], [4.33, 1.729, 19.783], [2.164, 3.222, 17.664], [7.06, 6.866, 17.473], [10.249, 3.348, 23.605], [2.677, 5.262, 17.957], [3.478, 1.48, 17.96], [6.675, 1.59, 17.559], [2.557, 3.346, 23.552], [0.294, 3.849, 17.248], [5.319, 5.09, 21.787], [5.957, 3.066, 19.886], [3.287, 0.618, 13.292], [5.318, 8.592, 21.785], [10.245, 10.347, 23.6], [4.693, 8.591, 19.716], [7.804, 10.346, 23.551], [7.846, 8.596, 21.593], [5.32, 1.593, 21.782], [0.306, 6.874, 20.009], [2.554, 10.343, 23.548], [8.757, 2.973, 18.903], [3.245, 7.302, 19.162], [2.598, 1.598, 21.593], [5.437, 1.846, 15.012], [2.596, 8.597, 21.588], [5.646, 6.83, 20.082], [4.996, 10.342, 23.598], [4.994, 6.84, 23.6], [8.252, 8.266, 18.494], [6.552, 3.565, 14.189], [1.184, 10.348, 22.075], [2.147, 10.385, 18.314], [7.847, 5.094, 21.596], [10.245, 6.844, 23.601], [4.956, 4.751, 13.881], [7.802, 6.849, 23.551], [3.51, 10.279, 19.801], [6.438, 3.342, 22.076], [10.13, 1.686, 19.526], [1.188, 3.349, 22.077], [6.058, 10.373, 19.896], [5.749, 8.566, 17.998], [7.849, 1.598, 21.594], [8.897, 0.079, 19.129], [7.806, 3.346, 23.552], [4.06, 5.407, 19.572], [3.847, 8.591, 23.174], [9.097, 8.595, 23.179], [6.945, 3.65, 18.217], [6.434, 6.842, 22.076], [9.1, 5.094, 23.18], [2.553, 6.847, 23.544], [3.852, 1.592, 23.176], [3.405, 3.453, 19.522], [9.994, 8.658, 19.567], [6.435, 10.343, 22.075], [0.068, 8.597, 21.789], [0.779, 3.327, 19.967], [0.819, 8.814, 18.12], [5.735, 6.939, 15.959], [6.543, 4.08, 16.236], [9.101, 1.597, 23.18], [2.039, 7.246, 17.42], [0.07, 1.601, 21.789], [2.598, 5.092, 21.591], [1.182, 6.846, 22.072], [0.793, 10.365, 20.038], [3.003, 6.768, 15.694], [0.068, 5.096, 21.787], [3.568, 2.221, 14.309], [0.144, 6.404, 17.426], [9.474, 5.737, 13.188], [8.249, 4.484, 13.943], [7.964, 2.022, 15.279], [9.572, 3.597, 15.516], [6.596, 10.136, 16.088], [8.469, 7.064, 16.032], [10.464, 5.699, 14.874], [0.888, 1.427, 17.947], [1.789, 7.432, 14.033], [8.061, 5.359, 18.349], [3.124, 9.111, 17.05], [10.087, 4.972, 19.057], [5.396, 5.198, 18.121], [4.461, 5.129, 15.994], [3.085, 3.362, 15.923], [4.85, 5.183, 11.3], [4.743, 8.722, 15.699]]}, "structure_after_r2SCAN": {"cell_angstrom": [10.5, 10.5, 29.0], "elements": "O O O O O Si Si Si Si O Si Si O O O O O O O O Si Si O O Si Si O O O O Si O O Si Si O O Si O O Si Si Si Si O Si O O O O O O Si Si O O O Si O O O O O Si O O O O O Si O O Hf O Hf Hf Hf Hf O O O O O O O O O O O Hf O O O O O O O O O O O O O O Hf Hf Hf O O O O O Hf Hf Hf O O O O O Hf Hf Hf Hf Hf Hf O Hf O Hf Hf O O O O O Hf Hf O O Hf O O O Mg O Mg O O Yb O O O O Yb O O Yb O Yb O Yb Yb", "tags": "0110100111100100111001010110001111000011111110111000011100000000001110012211112111212112212221211212122112122121212112121221222211221111212221121111111111111111111", "positions_angstrom": [[1.5, 6.109, 8.73], [-0.014, 1.641, 11.92], [9.46, 9.697, 11.941], [9.453, 1.032, 5.403], [-0.108, 7.283, 12.409], [4.208, 8.184, 6.408], [9.647, 2.476, 6.198], [10.201, 4.398, 10.474], [0.112, 8.631, 11.553], [3.699, 9.613, 10.953], [7.402, 3.984, 9.641], [3.072, 6.487, 8.596], [7.533, 4.379, 8.099], [0.244, 2.789, 14.317], [8.498, 3.562, 5.784], [2.8, 2.696, 7.722], [2.262, 1.537, 10.042], [1.111, 3.805, 10.039], [3.514, 8.617, 13.526], [9.347, 2.106, 7.761], [7.524, 4.675, 6.513], [0.474, 2.91, 12.77], [7.769, 8.031, 7.841], [3.786, 3.651, 10.493], [6.704, 9.218, 7.871], [0.187, 6.954, 9.069], [0.335, 8.252, 15.319], [3.265, 4.152, 5.638], [8.193, 6.123, 6.128], [9.105, 8.671, 5.601], [2.377, 3.021, 10.712], [5.834, 2.961, 12.266], [9.233, 0.588, 9.873], [6.513, 1.881, 11.306], [9.963, 10.041, 5.914], [0.976, 9.902, 5.395], [5.645, 8.907, 6.686], [2.952, 1.328, 8.586], [5.736, 0.494, 11.169], [2.071, 3.055, 12.376], [9.748, 7.083, 15.713], [3.055, 9.792, 12.45], [9.242, 0.729, 11.458], [6.284, 1.562, 15.742], [9.853, 5.902, 10.002], [2.338, 2.895, 6.165], [7.918, 1.431, 12.014], [3.656, 6.56, 10.113], [6.72, 5.127, 10.524], [3.351, 7.867, 7.761], [0.69, 3.065, 6.033], [9.98, 10.101, 7.536], [4.397, 5.188, 6.276], [4.904, 10.217, 10.032], [5.861, 9.141, 9.285], [10.312, 4.326, 12.144], [5.934, 4.643, 6.073], [2.359, 10.478, 6.01], [3.961, 5.355, 7.844], [3.424, 9.337, 5.588], [2.252, 0.192, 7.642], [2.692, 1.472, 5.415], [4.458, 0.77, 8.85], [8.807, 7.499, 6.734], [10.143, 7.243, 7.598], [4.354, 6.725, 5.661], [0.289, 8.308, 9.973], [8.905, 3.558, 10.14], [6.675, 2.536, 9.831], [9.003, 0.622, 8.318], [7.481, 0.161, 7.888], [1.497, 9.181, 12.239], [3.303, 5.441, 22.894], [4.453, 3.69, 23.319], [6.764, 10.413, 18.043], [3.943, 2.033, 19.475], [1.798, 3.553, 17.418], [6.768, 7.209, 17.184], [9.703, 3.7, 23.323], [2.228, 5.571, 17.779], [3.054, 1.795, 17.687], [6.237, 1.908, 17.383], [2.011, 3.698, 23.27], [-0.069, 4.188, 17.053], [4.773, 5.442, 21.505], [5.525, 3.422, 19.641], [3.107, 0.662, 13.242], [4.772, 8.943, 21.503], [9.699, 10.699, 23.318], [4.25, 8.912, 19.411], [7.257, 10.697, 23.268], [7.299, 8.947, 21.311], [4.774, 1.945, 21.5], [-0.122, 7.241, 19.739], [2.008, 10.695, 23.266], [8.354, 3.306, 18.588], [2.81, 7.61, 18.958], [2.052, 1.95, 21.31], [5.087, 2.153, 14.843], [2.05, 8.949, 21.306], [5.179, 7.168, 19.823], [4.45, 10.694, 23.315], [4.448, 7.192, 23.318], [7.888, 8.623, 18.188], [6.285, 3.804, 14.037], [0.638, 10.7, 21.792], [1.728, 10.717, 18.068], [7.301, 5.446, 21.313], [9.699, 7.196, 23.319], [4.753, 5.022, 13.635], [7.256, 7.2, 23.269], [3.08, 10.612, 19.552], [5.892, 3.694, 21.793], [9.718, 2.026, 19.225], [0.641, 3.7, 21.795], [5.594, 10.715, 19.63], [5.382, 8.855, 17.754], [7.303, 1.949, 21.312], [8.467, 0.42, 18.918], [7.26, 3.697, 23.27], [3.633, 5.712, 19.325], [3.301, 8.943, 22.891], [8.551, 8.946, 22.896], [6.542, 3.997, 18.002], [5.887, 7.193, 21.794], [8.554, 5.446, 22.897], [2.007, 7.198, 23.262], [3.306, 1.943, 22.894], [2.997, 3.747, 19.273], [9.589, 9.021, 19.277], [5.889, 10.695, 21.793], [-0.478, 8.949, 21.506], [0.322, 3.658, 19.713], [0.415, 9.153, 17.845], [5.434, 7.234, 15.711], [6.22, 4.378, 16.033], [8.555, 1.949, 22.898], [1.652, 7.555, 17.234], [-0.476, 1.952, 21.507], [2.052, 5.444, 21.308], [0.636, 7.198, 21.79], [0.359, 10.718, 19.752], [2.748, 7.067, 15.592], [-0.478, 5.448, 21.504], [3.228, 2.381, 14.153], [-0.238, 6.722, 17.212], [9.255, 5.828, 12.971], [8.012, 4.628, 13.754], [7.619, 2.276, 15.147], [9.284, 3.775, 15.356], [6.235, 10.431, 15.912], [8.168, 7.341, 15.736], [10.17, 5.86, 14.705], [0.476, 1.761, 17.671], [1.589, 7.509, 13.849], [7.659, 5.706, 18.115], [2.776, 9.408, 16.911], [9.684, 5.314, 18.814], [4.965, 5.487, 17.875], [4.176, 5.42, 15.766], [2.762, 3.705, 15.694], [4.779, 5.239, 11.293], [4.385, 8.993, 15.526]]}, "run_times": ["melt and quench of 2 cells with the learned potential PET-MAD, 64 runs (163 atoms): 2,110 to 5,695 s each on 4 vCPUs (AMD EPYC, Intel Xeon).", "r²SCAN relaxation in VASP, 128 runs (163 atoms): 940 to 15,876 s each on 16 vCPUs (AMD EPYC, Intel Xeon).", "HSE06 single point in VASP, 4 runs (163 atoms): 1,570 to 2,206 s each on 16 vCPUs (AMD EPYC)."]}